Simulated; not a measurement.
{"formula": "Ir2AuZn8", "space_group": "Cmmm", "property": "Bader charges", "method": {"name": "r²SCAN, with Bader's analysis of the density", "program": "our DFT code", "known_error": "In our tests on over 100 crystals, our DFT code's and VASP's mean charges of an element differed by 0.01 e in the median, and by about 0.3 e at most, in perchlorates, where our DFT code's match a calculation with all the electrons."}, "notes": ["A Bader charge is not an oxidation state: in a salt it's usually smaller, and in an alloy it also counts how the atoms share the space.", "Our own script averages the atoms' charges, and gives any maximum of the density on a bond between two like atoms of a non-metal or metalloid to those atoms.", "Electrons between the atoms, as in an electride, count as an atom's unless the density has a maximum there.", "The values leave out spin–orbit coupling."], "structure": {"cell": {"a": 7.825, "b": 10.208, "c": 4.174}, "sites": [["Ir", "4i", 0, 0.1256, 0], ["Au", "2c", 0.5, 0, 0.5], ["Zn", "4h", 0.165, 0, 0.5], ["Zn", "4j", 0, 0.2501, 0.5], ["Zn", "8p", 0.1691, 0.3615, 0]], "relaxed_in": "r²SCAN", "starting_structure": "a calculated one from the Alexandria database"}, "values": {"mean_charges_e": {"Ir": -1.05, "Au": -1.08, "Zn": 0.4}, "mean_basin_volumes_Å3": {"Ir": 20.2, "Au": 22.0, "Zn": 13.0}}, "ground_state": {"method": "r²SCAN", "program": "our DFT code", "energy_above_hull_meV_per_atom": 70, "magnetic_order": "none"}, "run_times": {"this_property": ["Our DFT code, r²SCAN single point with Bader charges (11 atoms, 540 k-points): 40 s on 4 vCPUs (AMD EPYC)."]}}